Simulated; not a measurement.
{"formula": "TlTmTe2", "space_group": "R-3m", "property": "Bader charges", "method": {"name": "r²SCAN+rVV10, with Bader's analysis of the density", "program": "our DFT code", "known_error": "In our tests on ten compounds of lanthanides with 4f in the core, our DFT code's charge on the lanthanide was 0.03 to 0.08 e higher than VASP's, and no other element's differed by more."}, "notes": ["A Bader charge is not an oxidation state: in a salt it's usually smaller, and in an alloy it also counts how the atoms share the space.", "Our own script averages the atoms' charges, and gives any maximum of the density on a bond between two like atoms of a non-metal or metalloid to those atoms.", "The values leave out spin–orbit coupling.", "The remaining notes are on the crystal's structure and ground state.", "Tm is calculated as trivalent, with its 4f electrons held in the core, so their moment and levels are left out. Its PAW file is pslibrary's, regenerated with an added f projector that was set by agreement with VASP.", "Tm's empty 4f level may really lie below the conduction band, and narrow the gap.", "Without spin–orbit coupling, a narrow gap in r²SCAN+rVV10 of a compound of Sb, Te, Hg or Tl can be too wide as well as too narrow.", "With spin–orbit coupling a gap in r²SCAN+rVV10 is usually too narrow, so it needn't be nearer the real one than the gap without.", "The ground state's values with spin–orbit coupling are our DFT code's without it, plus the changes that VASP finds in r²SCAN, since our DFT code can't add it with our PAW files that hold 4f electrons in the core."], "caution": "The crystal's structure or ground state is in some doubt; see the notes after the results.", "structure": {"cell": {"a": 4.355, "c": 24.28}, "sites": [["Tl", "3a", 0, 0, 0], ["Tm", "3b", 0, 0, 0.5], ["Te", "6c", 0, 0, 0.2373]], "relaxed_in": "r²SCAN+rVV10", "starting_structure": "a calculated one from the Materials Project"}, "values": {"mean_charges_e": {"Tl": 0.5, "Tm": 1.79, "Te": -1.14}, "mean_basin_volumes_Å3": {"Tl": 31.7, "Tm": 16.6, "Te": 42.3}}, "ground_state": {"method": "r²SCAN+rVV10", "program": "our DFT code", "energy_above_hull_meV_per_atom": 0, "magnetic_order_without_4f_moments": "none"}, "notes_on_the_results": {"notes": ["The remaining notes are on the crystal's structure and ground state.", "The ground state's band edges weren't searched for again with spin–orbit coupling, so its gap with that may be too wide."]}, "run_times": {"this_property": ["Our DFT code, r²SCAN+rVV10 single point with Bader charges (4 atoms, 338 k-points): 13 s on 4 vCPUs (Intel Xeon)."]}}